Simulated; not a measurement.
{"formula": "CuP10", "space_group": "P-1", "property": "pair of antisites", "of": {"defect": "Cu and P on each other's sites", "charge": 0}, "method": {"name": "r²SCAN+rVV10 supercell, relaxed in a fixed cell", "program": "dft", "known_error": "It wasn't checked against measurement; in our tests larger cells changed it by up to 0.52 eV, and may change it by more where the two atoms aren't neighbours or leave their sites."}, "notes": ["Two nearby atoms of unlike elements, from among Cu and P, were exchanged in a supercell of 88 atoms that repeats every 12.9 Å, and all atoms were relaxed in the fixed cell.", "Only the neutral defect was calculated, though in a crystal with a gap a charged one may cost less.", "An element's sites are numbered in the order in which the structure lists them.", "The remaining notes are on the crystal's structure and ground state.", "The gap in r²SCAN+rVV10 is typically 20 to 30% too narrow, by our tests."], "structure": {"cell": {"a": 7.114, "b": 11.495, "c": 11.83, "alpha": 68.08, "beta": 83.5, "gamma": 84.02}, "sites": [["Cu", "2i", 0.2294, 0.1176, 0.468], ["Cu", "2i", 0.2262, 0.823, 0.7524], ["P", "2i", 0.0542, 0.3203, 0.9201], ["P", "2i", 0.0547, 0.5482, 0.6916], ["P", "2i", 0.0619, 0.8305, 0.462], ["P", "2i", 0.0672, 0.1018, 0.2005], ["P", "2i", 0.1626, 0.8968, 0.2638], ["P", "2i", 0.1672, 0.6307, 0.5004], ["P", "2i", 0.1725, 0.1276, 0.0086], ["P", "2i", 0.1848, 0.355, 0.7338], ["P", "2i", 0.2258, 0.4393, 0.9776], ["P", "2i", 0.2491, 0.2044, 0.259], ["P", "2i", 0.2504, 0.9054, 0.5453], ["P", "2i", 0.239, 0.6117, 0.795], ["P", "2i", 0.4796, 0.4271, 0.2918], ["P", "2i", 0.4892, 0.6497, 0.0567], ["P", "2i", 0.4766, 0.9063, 0.2677], ["P", "2i", 0.4881, 0.1594, 0.5327], ["P", "2i", 0.4794, 0.6381, 0.5127], ["P", "2i", 0.4849, 0.1471, 0.0131], ["P", "2i", 0.4925, 0.8862, 0.7923], ["P", "2i", 0.5002, 0.6278, 0.2487]], "relaxed_in": "r²SCAN+rVV10", "starting_structure": "a calculated one from the Materials Project"}, "values": {"energy_to_exchange_two_nearby_atoms_eV": 2.55}, "ground_state": {"method": "r²SCAN+rVV10", "program": "dft", "energy_above_hull_meV_per_atom": 0, "magnetic_order": "none"}, "notes_on_the_results": {"notes": ["The cheapest pair is Cu1–P15 (4.13 Å), whose exchange takes 2.55 eV.", "The mean distance to the atoms that were nearest to each site goes from 2.26 to 2.40 Å with P on Cu1's site (4 P, which end at 2.19 to 3.00 Å) and from 2.24 to 2.30 Å with Cu on P15's site (3 P). Those atoms are each site's nearest before the swap, and needn't be so afterwards. The distances that shorten by 0.4 Å or more, to under 3.6 Å, are 1 Cu–P from 3.28 to 2.44 Å, 1 Cu–P from 3.57 to 3.14 Å and 1 Cu–P from 3.70 to 3.22 Å. In all, 2 P and 1 Cu move by 0.7 to 0.8 Å.", "The crystal's gap in r²SCAN+rVV10 is 1.14 eV, and the swap leaves no level deep in it, and no free electrons or holes.", "A learned potential (PET-OMat) gave DFT its first guesses, and found no other low minimum by pushing the atoms around this pair, leaving aside any in which it goes back. Also relaxed: Cu2–P12 (2.28 Å), 0.24 eV higher; Cu1–P10 (2.29 Å), 0.25 eV higher; Cu1–P16 (2.23 Å), 0.25 eV higher; Cu1–P3 (2.25 Å), 0.40 eV higher; Cu1–P15 (3.86 Å), 0.51 eV higher; Cu2–P4 (2.27 Å) from a pushed guess, 0.57 eV higher; Cu2–P19 (2.25 Å), 0.62 eV higher; Cu2–P17 (4.28 Å), 0.65 eV higher; Cu2–P15 (3.86 Å), 0.67 eV higher; Cu2–P4 (2.27 Å) from its first guess, 0.67 eV higher; Cu2–P11 (2.27 Å), 0.70 eV higher; Cu1–P17 (3.74 Å), 0.73 eV higher; and 14 more. Further pairs were relaxed only with that potential, which puts Cu1–P14 (5.97 Å), Cu2–P2 (3.83 Å), Cu2–P7 (3.93 Å) and 25 more higher, though it can misrank them. The relaxation kept any symmetry that the pair has, which may be all that stops its atoms from going back."]}, "run_times": {"this_property": ["The learned potential PET-OMat, relaxations of a supercell with an antisite pair (88 atoms, 53 defect positions): 5.5 min on 16 vCPUs (AMD EPYC).", "r²SCAN+rVV10 relaxation in a fixed cell, 31 runs (88 atoms, 4 k-points): from 28 s (7 steps) to 2.0 min (12 steps) on 16 vCPUs, summing to 30 min.", "r²SCAN+rVV10 single point, 63 runs: from 9 s (44 atoms, 8 k-points) to 93 s (88 atoms, 4 k-points, spin-polarised) on 16 vCPUs, summing to 46 min.", "Together these used 22 vCPU-hours.", "Its runs, timed or not, include those on the perfect crystal."]}}